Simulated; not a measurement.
{"formula": "Mn2ScO5", "space_group": "Pbam", "property": "electric field gradients and quadrupole couplings", "method": {"name": "r²SCAN+U (U = 1.7 eV on Mn)", "program": "dft", "known_error": "In our tests on 74 crystals, none a known magnet or with a U, 83 quadrupole couplings lay typically 10% from the measured ones, but small ones can be far off, and in four salts with nearly degenerate d orbitals Fe's Mössbauer splittings were mostly 1.6 to 3 times too large."}, "notes": ["The gradients are for atoms at rest. Vzz is the tensor's principal value of largest size. A coupling is the size of eQVzz/h, for the isotope's tabulated quadrupole moment Q (Stone, IAEA, INDC(NDS)-0833, 2021). A site's number counts its element's sites in the structure's order.", "The gradients are those of the magnetic state, whose order, uneven filling of the orbitals or slight distortion can give a site a gradient or an asymmetry that the structure's symmetry forbids. Where it makes a site's atoms differ, the largest is given. An NQR line leaves out the hyperfine field of that order, which would split it.", "The remaining notes are on the crystal's structure and ground state.", "In our tests on oxides, the gap in r²SCAN with a U missed measured ones by 0.5 eV on average, and was about as often too wide as too narrow.", "r²SCAN+U can choose the wrong magnetic order, or give one to a crystal that really has none."], "caution": "Some of these results are doubtful; see the notes after them.", "structure": {"cell": {"a": 7.17, "b": 8.123, "c": 5.606}, "sites": [["Mn", "4e", 0, 0, 0.2471], ["Mn", "4g", 0.0916, 0.3443, 0], ["Sc", "4h", 0.1459, 0.6604, 0.5], ["O", "4f", 0, 0.5, 0.2385], ["O", "4g", 0.1381, 0.9094, 0], ["O", "4h", 0.1585, 0.9273, 0.5], ["O", "8i", 0.1332, 0.1987, 0.2601]], "relaxed_in": "r²SCAN+U (U = 1.7 eV on Mn)", "starting_structure": "a calculated one from the Materials Project"}, "values": {"sites": {"Mn1": {"Vzz_1e21_V_per_m2": 1.94, "asymmetry": 0.57, "isotope": "55Mn", "quadrupole_coupling_size_MHz": 15.5, "highest_NQR_line_MHz": 4.41}, "Mn2": {"Vzz_1e21_V_per_m2": 2.13, "asymmetry": 0.71, "isotope": "55Mn", "quadrupole_coupling_size_MHz": 17.0, "highest_NQR_line_MHz": 4.71}, "Sc": {"Vzz_1e21_V_per_m2": -3.95, "asymmetry": 0.66, "Vzz_axis": "at 52° to its shortest bond (to O)", "isotope": "45Sc", "quadrupole_coupling_size_MHz": 21.0, "highest_NQR_line_MHz": 4.3}, "O1": {"Vzz_1e21_V_per_m2": -3.67, "asymmetry": 0.44, "isotope": "17O", "quadrupole_coupling_size_MHz": 2.27, "highest_NQR_line_MHz": 0.659}, "O2": {"Vzz_1e21_V_per_m2": -7.19, "asymmetry": 0.11, "isotope": "17O", "quadrupole_coupling_size_MHz": 4.45, "highest_NQR_line_MHz": 1.33}, "O3": {"Vzz_1e21_V_per_m2": -3.62, "asymmetry": 0.79, "isotope": "17O", "quadrupole_coupling_size_MHz": 2.24, "highest_NQR_line_MHz": 0.614}, "O4": {"Vzz_1e21_V_per_m2": -4.8, "asymmetry": 0.93, "isotope": "17O", "quadrupole_coupling_size_MHz": 2.97, "highest_NQR_line_MHz": 0.796}}}, "ground_state": {"method": "r²SCAN+U", "program": "dft", "energy_above_hull_meV_per_atom": 8, "magnetic_order": "antiferromagnetic"}, "notes_on_the_results": {"notes": ["Where the asymmetry is near 1, Vzz's sign and axis say little.", "The remaining notes are on the crystal's structure and ground state.", "Learned potentials relaxed some other structures of this formula and put them higher, and DFT didn't calculate them, so one may still be lower.", "The electrons with a U may settle in several states, and this is the lowest that a search found in this cell."]}, "run_times": {"this_property": ["r²SCAN+U single point with electric field gradients (32 atoms, 120 k-points, spin-polarised): 52 s on 16 vCPUs (AMD EPYC)."]}}